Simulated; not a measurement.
{"formula": "RuMo2Te4", "space_group": "P-1", "property": "relaxed structure and formation energy", "method": {"name": "r²SCAN+rVV10", "program": "dft"}, "notes": ["A learned potential took the relaxation's first steps, and DFT finished it. No distortion of lower symmetry was looked for, except any that an order of spins or orbitals brings, so the crystal may be unstable against one.", "The values with spin–orbit coupling rest on a further run, with no atom moved. All the others leave it out. The states at the Fermi level that it has with the coupling are averaged over about 0.1 eV.", "The hull is built from a list of measured and predicted phases of these elements, in the same method. Most of those were relaxed by a learned potential and then loosely by DFT, which in a few left the potential's cell as it was.", "In our tests the cohesive energies of 22 transition metals missed by 0.4 eV per atom on average, and a compound carries its elements' errors in proportion.", "A label such as Mo1 counts that element's sites, in the structure's order.", "The formation energy is relative to hcp Ru, bcc Mo and trigonal Te.", "With spin–orbit coupling a gap in r²SCAN+rVV10 is usually too narrow, so it needn't be nearer the real one than the gap without."], "caution": "Some of these results are doubtful; see the notes after them.", "values": {"formation_energy_eV_per_atom": -0.358, "energy_above_hull_meV_per_atom": 0, "cohesive_energy_eV_per_atom": 4.46, "band_gap_eV": 0.15, "gap_is_direct": false, "least_direct_gap_eV": 0.2, "density_g_per_cm3": 7.57, "volume_Å3_per_atom": 25.19, "magnetic_order": "none", "formation_energy_with_spin_orbit_eV_per_atom": -0.349, "band_gap_with_spin_orbit_eV": 0.0, "states_at_fermi_level_with_spin_orbit_per_eV_per_atom": 0.02, "dimensions_of_bonding": 3, "is_polar": false, "nearest_neighbours_Å": {"Mo–Mo": 2.65, "Ru–Te": 2.66, "Mo–Te": 2.7}, "neighbours": {"Ru": "5 Te at 2.66 to 2.75 Å and 4 Mo (1 at 2.71, 1 at 2.72 and 2 at 2.76 Å)", "Mo1 and Mo2": "2 Mo at 2.65 to 2.71 Å, 2 Ru at 2.71 to 2.76 Å and 5 Te at 2.70 to 2.84 Å", "Te1": "2 Mo at 2.72 and 2.74 Å and 2 Ru at 2.72 and 2.75 Å", "Te2 and Te4": "1 Ru at 2.66 to 2.67 Å and 3 Mo at 2.72 to 2.84 Å", "Te3": "1 Ru at 2.66 Å and 2 Mo at 2.70 and 2.72 Å"}, "shortest_distances_of_other_pairs_Å": {"Ru–Ru": 3.81}, "lowest_mixture_of_other_formulas": [{"formula": "Ru3Mo9Te16", "space_group": "P1", "share_of_atoms": 0.8, "formation_energy_eV_per_atom": -0.321, "structure_is_from": "the Materials Project"}, {"formula": "RuTe2", "space_group": "Pnnm", "share_of_atoms": 0.171, "formation_energy_eV_per_atom": -0.413, "structure_is_from": "the Materials Project"}, {"formula": "Mo", "share_of_atoms": 0.029}], "energy_above_that_mixture_meV_per_atom": -31}, "structure": {"cell": {"a": 7.039, "b": 7.047, "c": 7.169, "alpha": 92.97, "beta": 94.81, "gamma": 94.56}, "sites": [["Ru", "2i", 0.0475, 0.4089, 0.244], ["Mo", "2i", 0.0838, 0.7528, 0.4513], ["Mo", "2i", 0.2548, 0.4627, 0.5893], ["Te", "2i", 0.1213, 0.2847, 0.8891], ["Te", "2i", 0.2346, 0.1248, 0.3807], ["Te", "2i", 0.2874, 0.799, 0.7931], ["Te", "2i", 0.3765, 0.6261, 0.2684]], "relaxed_in": "r²SCAN+rVV10", "before_relaxation": {"source": "a guess, made by putting other elements into another crystal's structure, and relaxing or resizing it with learned potentials", "space_group": "P-1", "cell": {"a": 7.099, "b": 7.103, "c": 7.216, "alpha": 92.31, "beta": 94.1, "gamma": 93.76}, "sites": [["Ru", "2i", 0.0512, 0.4097, 0.2442], ["Mo", "2i", 0.0831, 0.751, 0.4488], ["Mo", "2i", 0.2528, 0.4618, 0.5892], ["Te", "2i", 0.1184, 0.2829, 0.889], ["Te", "2i", 0.2372, 0.1249, 0.3885], ["Te", "2i", 0.2807, 0.7959, 0.7901], ["Te", "2i", 0.3766, 0.6221, 0.2651]]}}, "notes_on_the_results": {"notes": ["With a gap as narrow as this crystal's, r²SCAN+rVV10 can put the wrong valley lowest, as it does in Ge.", "Through its 5 Te, Ru shares edges with 1 Ru and 4 Mo, and corners with 4 Mo. Through its 5 Te, each Mo shares edges with 2 Ru and 3 Mo, and corners with 2 Ru and 2 Mo (Mo–Te–Mo 130 to 132°).", "Learned potentials relaxed some other structures of this formula and put them higher, and DFT didn't calculate them, so one may still be lower. The nearest is in space group P1, and is estimated to lie about 40 meV per atom higher.", "The relaxed crystal is itself among the listed phases, one built by analogy with a form of RuMo₂Se₄.", "No moments survive from a start with parallel spins.", "The band gap is indirect, from Γ to the zone-boundary point k = (0.5, 0, −0.5). The least direct gap lies at Γ. Here k is in the reciprocal axes of the conventional cell.", "With spin–orbit coupling any gap is at most 0.01 eV.", "In r²SCAN+rVV10, a gap as narrow as this crystal's is often half the real one, or less."], "on_the_method": {"known_error": "On compounds with a large volume per atom in our tests, it missed measured formation enthalpies by 0.06 eV per atom and volumes by 1.7% on average. Its competing phases and elements may have used any of our builds. Put on one zero, their energies agreed within 0.13 meV per atom in nine of ten, but about one magnetic run in fifty ended in another state."}}, "run_times": {"relaxation_and_ground_state": ["The learned potential PET-MAD, first guess at the structure, which DFT may not use (14 atoms): 17 s on 4 vCPUs (AMD EPYC).", "r²SCAN+rVV10 single point, 4 runs (14 atoms): from 10 s (36 k-points, spin-polarised, light settings) to 17 s (128 k-points) on 16 vCPUs (AMD EPYC), summing to 57 s.", "r²SCAN+rVV10 single point, 2 runs (14 atoms, 36 k-points): 12 s (light settings) and 16 s on 4 vCPUs (AMD EPYC).", "r²SCAN+rVV10 relaxation (14 atoms, 54 k-points, 6 steps): 18 s on 16 vCPUs (AMD EPYC).", "r²SCAN+rVV10 single point with band energies, 2 runs (14 atoms, 80 k-points): 13 s (bands at 29 k-points) and 24 s (bands at 214 k-points) on 16 vCPUs (AMD EPYC).", "r²SCAN+rVV10+SOC single point with band energies (14 atoms, 36 k-points, bands at 13 k-points): 24 s on 16 vCPUs (AMD EPYC).", "r²SCAN+rVV10+SOC single point with density of states (14 atoms, 54 k-points, 432-point k-mesh for the density of states): 17 min on 16 vCPUs (AMD EPYC).", "Together these used 5.2 vCPU-hours."]}}